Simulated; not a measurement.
{"formula": "Sr4As2O", "space_group": "P2_1/m", "property": "band gap", "method": {"name": "HSE06, without phonons or spin–orbit coupling, but for the values that name the coupling", "program": "dft", "known_error": "In our tests on 27 semiconductors to which it gave under 1 eV, HSE06 missed the measured gap by 0.2 eV on average."}, "caution": "The crystal's structure or ground state is in some doubt; see the notes after the results.", "structure": {"cell": {"a": 6.98, "b": 6.943, "c": 8.995, "beta": 109.18}, "sites": [["Sr", "2e", 0.0534, 0.25, 0.3577], ["Sr", "2e", 0.0821, 0.25, 0.9264], ["Sr", "4f", 0.4889, 0.0072, 0.2549], ["As", "2e", 0.7042, 0.25, 0.0459], ["As", "2e", 0.7705, 0.25, 0.5693], ["O", "2e", 0.2563, 0.25, 0.1972]], "relaxed_in": "r²SCAN+rVV10", "starting_structure": "a calculated one from the Alexandria database"}, "values": {"band_gap_eV": 0.85, "gap_type": "direct", "valence_top_at": "Γ", "conduction_bottom_at": "Γ", "least_direct_gap_eV": 0.85, "band_gap_with_spin_orbit_eV": 0.83}, "ground_state": {"method": "r²SCAN+rVV10", "program": "dft", "energy_above_hull_meV_per_atom": 124, "band_gap_eV": 0.64, "magnetic_order": "none"}, "notes_on_the_results": {"notes": ["The gap with spin–orbit coupling is HSE06's, less the 0.02 eV that the coupling takes from the gap in r²SCAN on this structure.", "The remaining notes are on the crystal's structure and ground state.", "The crystal lies 124 meV per atom above another structure of this formula, one from the Materials Project in space group I4/mmm."]}, "run_times": {"this_property": ["HSE06 single point with band energies (14 atoms, 36 k-points, bands at 2 k-points): 18 s on 32 vCPUs (AMD EPYC).", "r²SCAN single point, 2 runs (14 atoms): 12 s (24 k-points) and 25 s (96 k-points) on 4 vCPUs (AMD EPYC).", "r²SCAN single point with band energies (14 atoms, 60 k-points, bands at 124 k-points): 20 s on 16 vCPUs (AMD EPYC).", "r²SCAN single point with band energies (14 atoms, 60 k-points, bands at 6 k-points): 64 s on 4 vCPUs (Intel Xeon).", "r²SCAN+SOC single point with band energies (14 atoms, 36 k-points, with a search for the band edges over many further k-points): 17 s on 16 vCPUs (AMD EPYC).", "Together these used 26 vCPU-minutes.", "Of these, the runs added for a study of the band edges with spin–orbit coupling (methods run: r²SCAN, r²SCAN+SOC) used 17 vCPU-minutes.", "A calculation may also rest on runs that weren't added for it."]}}